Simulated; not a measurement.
{"formula": "Ba3Mg7Pt4", "space_group": "C2/m", "property": "orbital make-up of the electronic states", "method": {"name": "r²SCAN, with Löwdin's projections of the states", "program": "our DFT code", "known_error": "In our tests on 61 crystals, our DFT code and VASP agreed within 0.05 eV on a centre and 1 point on a share nine times in ten, but another choice of orbitals often changes a share by 10 to 60% of itself, and typically moves a centre by 0.1 eV, or by 0.3 for an early metal's d and 0.7 for a metal's p."}, "notes": ["Our DFT code projects the states on free atoms' orbitals, made orthogonal by Löwdin's method, and our own script averages over energy, so counts and shares are approximate.", "A shell's centre is the mean energy of the middle 80% of its filled states, over all its element's atoms, and its marks are the means around their 10% and 90% points. Its count includes its share of the bonds, so a formally empty shell has one too.", "Energies are from the Fermi level, and states are counted down to −12 eV, or −17 for Ba 5p. A shell may have gaps between its marks, so its centre is a mean and needn't be a level. Weight in a distant band can pull a mark far out, and the centre too.", "Densities of states are of both spins, and are converged to about 5%, except beside narrow peaks and in dips. Those at the Fermi level are averaged over about 0.1 eV, so beside a steep edge they take in its tail.", "The empty d shell of Ba is projected on for the shares, and not for the counts.", "The d shell of Ba is wide enough to take in part of the neighbours' states, so its weight at the Fermi level can be too high.", "These states are calculated without spin–orbit coupling, which would split Ba 5p and Pt 5d."], "caution": "Some of these results are doubtful; see the notes after them.", "structure": {"cell": {"a": 17.226, "b": 4.463, "c": 10.949, "beta": 125.82}, "sites": [["Ba", "2a", 0, 0, 0], ["Ba", "4i", 0.3026, 0, 0.2906], ["Mg", "2c", 0, 0, 0.5], ["Mg", "4i", 0.1695, 0, 0.4267], ["Mg", "4i", 0.3159, 0, 0.9916], ["Mg", "4i", 0.4901, 0, 0.7119], ["Pt", "4i", 0.1076, 0, 0.8163], ["Pt", "4i", 0.3362, 0, 0.7187]], "relaxed_in": "r²SCAN", "starting_structure": "a calculated one from the Alexandria database"}, "values": {"filled_shells": {"Ba 5p": {"electrons_per_atom": 6.0, "centre_eV": -13.69, "lower_mark_eV": -13.8, "upper_mark_eV": -13.4}, "Pt 5d": {"electrons_per_atom": 9.5, "centre_eV": -3.07, "lower_mark_eV": -3.7, "upper_mark_eV": -2.5}}, "states_at_the_fermi_level_per_eV_per_atom": 0.41, "mean_states_per_eV_per_atom_in_ranges_from_the_fermi_level": {"−1.5 to 0 eV": 0.36, "−0.3 to 0 eV": 0.38, "0 to 0.3 eV": 0.46, "0 to 1.5 eV": 0.56}, "shares_at_the_fermi_level_percent": {"Ba 5d": 34, "Pt 5d": 10, "the rest": 56}, "states_at_the_fermi_level_per_eV_per_atom_of_its_element": {"Ba 5d": 0.65, "Pt 5d": 0.14}}, "ground_state": {"method": "r²SCAN", "program": "our DFT code", "energy_above_hull_meV_per_atom": 65, "magnetic_order": "none"}, "notes_on_the_results": {"notes": ["Within 1.5 eV of the Fermi level the density of states, per eV and atom and averaged over about 0.1 eV, is highest (0.64) at +0.55 eV. Within 1.5 eV of the Fermi level it is lowest (0.29) at −1.45 eV.", "The rest of the states lies in shells that aren't named, such as most elements' outer s, or in no orbital, as between the atoms. At the Fermi level it is so large that the named shells are a poor description. Most metals' empty p shells aren't projected on, so their neighbours' counts and shares take in part of that weight."]}, "run_times": {"this_property": ["Our DFT code, r²SCAN single point with density of states, 2 runs (14 atoms, 9×9×9 k-mesh, 16×16×16 k-mesh for the density of states): 2.4 to 5.2 min each on 16 vCPUs.", "Of these, the runs added for the analysis of the shells (methods run: r²SCAN) used 38 vCPU-minutes.", "Of these, the runs added for the analysis of the Fermi level (methods run: r²SCAN) used 82 vCPU-minutes.", "A calculation may also rest on runs that weren't added for it."]}}